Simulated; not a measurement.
{"formula": "TiTa3Co2", "space_group": "Fmm2", "property": "orbital make-up of the electronic states", "method": {"name": "r²SCAN, with Löwdin's projections of the states", "program": "our DFT code", "known_error": "In our tests on 61 crystals, our DFT code and VASP agreed within 0.05 eV on a centre and 1 point on a share nine times in ten, but another choice of orbitals often changes a share by 10 to 60% of itself, and typically moves a centre by 0.1 eV, or by 0.3 for an early metal's d and 0.7 for a metal's p."}, "notes": ["Our DFT code projects the states on free atoms' orbitals, made orthogonal by Löwdin's method, and our own script averages over energy, so counts and shares are approximate.", "A shell's centre is the mean energy of the middle 80% of its filled states, over all its element's atoms, and its marks are the means around their 10% and 90% points. Its count includes its share of the bonds, so a formally empty shell has one too.", "Energies are from the Fermi level, and states are counted down to −12 eV, or −17 for Ti 3d and Ta 5d. A shell may have gaps between its marks, so its centre is a mean and needn't be a level. Weight in a distant band can pull a mark far out, and the centre too.", "Densities of states are of both spins, and are converged to about 5%, except beside narrow peaks and in dips. Those at the Fermi level are averaged over about 0.1 eV, so beside a steep edge they take in its tail.", "The rest of the states lies in shells that aren't named, such as most elements' outer s, or in no orbital, as between the atoms. Most metals' empty p shells aren't projected on, so their neighbours' counts and shares take in part of that weight.", "These states are calculated without spin–orbit coupling, which would split Ta 5d.", "The remaining notes are on the crystal's structure and ground state.", "r²SCAN puts the magnetic metals Cr, Fe and Co too low in energy beside many of their compounds, so one that has been made can seem unstable, most of all where that element is among its competing phases."], "values": {"filled_shells": {"Ti 3d": {"electrons_per_atom": 2.9, "centre_eV": -1.64, "lower_mark_eV": -4.0, "upper_mark_eV": -0.3}, "Ta 5d": {"electrons_per_atom": 4.1, "centre_eV": -2.18, "lower_mark_eV": -4.3, "upper_mark_eV": -0.4}, "Co 3d": {"electrons_per_atom": 7.9, "centre_eV": -2.16, "lower_mark_eV": -3.6, "upper_mark_eV": -0.7}}, "states_at_the_fermi_level_per_eV_per_atom": 0.82, "mean_states_per_eV_per_atom_in_ranges_from_the_fermi_level": {"−1.5 to 0 eV": 1.29, "−0.3 to 0 eV": 0.93, "0 to 0.3 eV": 0.88, "0 to 1.5 eV": 0.9}, "shares_at_the_fermi_level_percent": {"Ta 5d": 44, "Co 3d": 24, "Ti 3d": 19, "the rest": 13}, "states_at_the_fermi_level_per_eV_per_atom_of_its_element": {"Ti 3d": 0.95, "Ta 5d": 0.73, "Co 3d": 0.58}}, "structure": {"cell": {"a": 4.991, "b": 8.497, "c": 8.535}, "sites": [["Ti", "4a", 0, 0, 0], ["Ta", "4a", 0, 0, 0.3251], ["Ta", "8c", 0, 0.1618, 0.6637], ["Co", "8b", 0.25, 0.25, 0.4149]], "relaxed_in": "r²SCAN", "starting_structure": "a calculated one, made by putting other elements into a structure from the Materials Project or the Crystallography Open Database and relaxing it with the learned potential PET-OMat"}, "ground_state": {"method": "r²SCAN", "program": "our DFT code", "energy_above_hull_meV_per_atom": 59, "magnetic_order": "none"}, "notes_on_the_results": {"notes": ["Within 1.5 eV of the Fermi level the density of states, per eV and atom and averaged over about 0.1 eV, is highest (1.59) at −0.50 eV. Within 1.5 eV of the Fermi level it is lowest (0.66) at +0.65 eV."]}, "run_times": {"this_property": ["Our DFT code, r²SCAN single point with density of states (6 atoms, 9×9×9 k-mesh, 17×17×17 k-mesh for the density of states): 36 s on 16 vCPUs (AMD EPYC)."]}}